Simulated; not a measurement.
{"formula": "Ba2MgWO6", "space_group": "Fm-3m", "property": "relaxed structure and ground state", "method": {"name": "r²SCAN+rVV10", "program": "dft", "spin_orbit_shift_from": {"band gap": "r²SCAN+rVV10+SOC", "formation energy": "r²SCAN+rVV10+SOC"}, "in_general": "The crystal is relaxed with density functional theory in a plane-wave PAW code, using r²SCAN+rVV10, with spin. That is r²SCAN, a meta-GGA functional, with the nonlocal rVV10 term for dispersion forces. DFT starts from a learned potential's guess (PET-MAD or PET-OMat) where that lies near the starting structure, and from the starting structure too where the guess goes far. A few collinear magnetic orders are tried wherever a moment survives, and the relaxation keeps the starting symmetry unless such an order lowers it. All this is at 0 K, for perfectly ordered crystals, without zero-point energy, spin–orbit coupling or a Hubbard U."}, "structure": {"cell": {"a": 8.082}, "sites": [["Ba", "8c", 0.25, 0.25, 0.25], ["Mg", "4a", 0, 0, 0], ["W", "4b", 0.5, 0.5, 0.5], ["O", "24e", 0.2614, 0, 0]], "relaxed_in": "r²SCAN+rVV10", "starting_structure": "a measured one from the Crystallography Open Database", "before_relaxation": {"space_group": "Fm-3m", "cell": {"a": 8.108}, "sites": [["Ba", "8c", 0.25, 0.25, 0.25], ["Mg", "4a", 0, 0, 0], ["W", "4b", 0.5, 0.5, 0.5], ["O", "24e", 0.262, 0, 0]]}}, "values": {"volume_Å3_per_atom": 13.2, "density_g_per_cm3": 7.28, "formation_energy_eV_per_atom": -3.08, "cohesive_energy_eV_per_atom": 6.26, "band_gap_eV": 3.32, "least_direct_gap_eV": 3.37, "formation_energy_with_spin_orbit_eV_per_atom": -3.074, "band_gap_with_spin_orbit_eV": 3.3, "magnetic_order": "none"}, "measured": ["Measured at an unlisted temperature: a = 8.108 Å (Day et al., Journal of Solid State Chemistry, 2011; COD 1563080). The relaxed volume is 1.0% smaller. In the measured cell, the relaxed fractional coordinates put every atom within 0.01 Å of its measured place."], "notes_on_the_results": {"notes": ["Relaxed Ba₂MgWO₆: space group Fm-3m, 10 atoms in the primitive cell, 13.20 Å³ per atom, 7.28 g/cm³", "Neighbours: Ba has 12 O at 2.86 Å [BaO₁₂ cuboctahedron]. Mg has 6 O at 2.11 Å [MgO₆ octahedron]. W has 6 O at 1.93 Å [WO₆ octahedron]. O has 1 W at 1.93 Å, 1 Mg at 2.11 Å and 4 Ba at 2.86 Å. The shortest Ba–Mg distance is 3.50 Å and Ba–W 3.50 Å.", "Formation energy: −3.080 eV per atom, from bcc Ba (space group Im-3m), hcp Mg (space group P6_3/mmc), bcc W (space group Im-3m) and O₂ molecules.", "Magnetism: no moments survive from a start with parallel spins.", "Band gap (r²SCAN+rVV10): 3.32 eV, indirect, from Γ to X. The least direct gap is 3.37 eV, at X.", "Band gap in r²SCAN+rVV10, with spin–orbit coupling: 3.30 eV, against 3.32 eV without it. With it the least direct gap is 3.36 eV.", "In r²SCAN+rVV10 the coupling raises the formation energy by 0.006 eV per atom, to −3.074."]}, "run_times": {"this_calculation": ["r²SCAN+rVV10 single point, 3 runs (10 atoms): from 4 s (4×4×4 k-mesh) to 14 s (4×4×4 k-mesh, spin-polarised) on 4 vCPUs (AMD EPYC), summing to 25 s.", "r²SCAN+rVV10 relaxation (10 atoms, 4×4×4 k-mesh, 5 steps): 16 s on 4 vCPUs (AMD EPYC).", "r²SCAN+rVV10 single point with band energies, 3 runs (10 atoms, 4×4×4 k-mesh): from 5 s (bands at 12 k-points) to 6 s (bands at 6 k-points) on 4 vCPUs (AMD EPYC), summing to 17 s.", "r²SCAN+rVV10+SOC single point with band energies (10 atoms, 4×4×4 k-mesh, bands at 8 k-points): 23 s on 4 vCPUs (AMD EPYC).", "Together these used 5.4 vCPU-minutes."]}}